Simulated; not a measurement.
{"formula": "NaLaCdBr6", "space_group": "P-31c", "property": "refractive index and optical absorption", "method": {"name": "r²SCAN+rVV10 by independent particles, moved to HSE06's gap, without excitons, local fields, phonons or spin–orbit coupling", "program": "dft", "known_error": "In our tests on 54 crystals with direct gaps over 1.2 eV, it missed the refractive index measured below the gap by 3% on average, while Abbe numbers were about a quarter too high, and absorption near the edge was often only half the measured."}, "notes": ["r²SCAN+rVV10 misplaces the f levels of La, so the transitions from or to them are unreliable.", "The onsets rest on HSE06's gap, which is too narrow in such halides, and leave out excitons, which lower a real edge and so take back part of that error. In our tests on five, that gap lay from 1.5 eV under the measured edge of absorption to 0.3 above it.", "The remaining notes are on the crystal's structure and ground state.", "The gap of a halide in r²SCAN+rVV10 is typically 25 to 35% too narrow, by our tests."], "caution": "Some of these results are doubtful; see the notes after them.", "values": {"refractive_index_at_long_wavelengths": 1.87, "electronic_permittivity": 3.5, "refractive_index_at_589_nm": 1.92, "refractive_index_at_589_nm_by_polarisation": {"across c": 1.93, "along c": 1.9}, "birefringence_at_long_wavelengths": 0.025, "birefringence_at_589_nm": 0.029, "abbe_number": 26, "onset_of_direct_absorption_at_1_per_μm_eV": 4.69, "onset_above_band_gap_eV": 0.1, "onset_of_direct_absorption_at_10_per_μm_eV": 5.02, "direct_absorption_at_589_nm_per_μm": 0, "efficiency_of_an_ideal_solar_cell_0.5_μm_thick_by_direct_absorption_percent": 0.0}, "structure": {"cell": {"a": 7.194, "c": 12.945}, "sites": [["Na", "2b", 0, 0, 0], ["La", "2c", "1/3", "2/3", 0.25], ["Cd", "2d", "2/3", "1/3", 0.25], ["Br", "12i", 0.0178, 0.3539, 0.6246]], "relaxed_in": "r²SCAN+rVV10", "starting_structure": "a calculated one from the Alexandria database"}, "ground_state": {"method": "r²SCAN+rVV10", "program": "dft", "energy_above_hull_meV_per_atom": 66, "magnetic_order": "none"}, "notes_on_the_results": {"notes": ["Every transition is moved up by 0.65 eV, which makes the least direct gap 4.59 eV, as in HSE06. That is also its band gap.", "The transition across r²SCAN+rVV10's least direct gap, at Γ, is weak: its Kane energy 2|p|²/m is 0.98 eV, as a mean over polarisations (0.00 across c and 2.9 along c). The first transition at that point whose mean Kane energy is 1 eV or more lies 0.19 eV higher.", "Some polarisation reaches 1 per μm at 4.61 eV, and at 4.76 eV all of them do, a spread of 0.15 eV. By axis, it is first reached at 4.76 eV across c and 4.61 eV along c.", "Up to 12 eV, the mean ε₂, smoothed by 0.1 eV, has peaks of 3.7 at 6.0 eV and 6.3 at 8.2 eV.", "Spin–orbit coupling, which is left out, narrows the band gap by 0.09 eV, and may move the onsets by as much."]}, "run_times": {"this_property": ["HSE06 single point with band energies (18 atoms, 12 k-points, bands at 5 k-points): 36 s on 16 vCPUs (Intel Xeon).", "r²SCAN+rVV10 single point with independent-particle optics (18 atoms, 48 k-points, 207 bands, k·p interpolation between the k-points): 2.7 min on 4 vCPUs (Intel Xeon).", "r²SCAN+rVV10 single point with independent-particle optics (18 atoms, 48 k-points, 1 k-point for the optics, 72 empty bands): 65 s on 4 vCPUs (Intel Xeon).", "Together these used 25 vCPU-minutes."]}}